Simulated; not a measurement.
{"film": "ZrAl3", "face": "D0₂₃-ZrAl₃(110)", "precursor": "Zr(N(CH3)2)4", "co_reactants": ["Al(CH3CH(CH2)CH3)3"], "abbreviations": {"CH3CH(CH2)CH3": "isobutyl, C4H9"}, "about": "A calculated cycle of thermal atomic layer deposition (ALD), in growth on one face of the film itself, so it says nothing of nucleation on another material. Its values are calculated, and use a measurement only where they say so. The precursor and the process may never have been tried, and volatility wasn't calculated. * marks an adsorbed species, (g) a gas and (s) a solid. Formulas show which atoms are joined, and no multiple bonds.", "caveat": "In rev-vdW-DF2's tests of this slab with Cl, CO and an adatom, a finer k-mesh than the energies' moved an energy of adsorption by up to 0.03 eV (1.9%), a wider cell (where the site was the same) by 0.01 eV (0.7%), and more held layers by 0.05 eV (3.6%), where the percentages are of those energies' mean size. The film is taken to be this form of the crystal, though it may grow in another, or be amorphous.", "series": ["Thermal ALD on D0₂₃-ZrAl₃(110) with Al(CH3CH(CH2)CH3)3, in which the metal's precursor changes", "Thermal ALD on D0₂₃-ZrAl₃(110) from Zr(N(CH3)2)4, in which the co-reactant changes", "Thermal ALD from Zr(N(CH3)2)4 and Al(CH3CH(CH2)CH3)3, in which the film or its face changes"], "conditions": "Zr(N(CH3)2)4 at 10 Pa for 2 s, then Al(CH3CH(CH2)CH3)3 at 100 Pa for 10 s, each followed by 5 s in vacuum.", "method": {"slab": "The slab was cut from the crystal at rev-vdW-DF2's lattice (a = 4.007, c = 17.296 Å), and is 8.6 Å thick, with its lowest 57% of atoms held and Al outermost. In rev-vdW-DF2 it had the lowest surface energy of 26 endings of 5 low-index faces that aren't polar, each in its smallest cell, at chemical potentials midway between those of the film's equilibria with its two neighbouring solids.", "dft": "Plane-wave PAW DFT in our DFT code. Each adsorbed fragment and each step was calculated alone on a slab about 11 to 14 Å wide. Learned potentials proposed poses and paths, and rev-vdW-DF2 gave the structures and the adsorbates' harmonic vibrations. r²SCAN+rVV10, optB88-vdW and RPBE are single points on those. optB88-vdW is close kin to rev-vdW-DF2, so their agreement shows little. RPBE has no dispersion, and can leave a molecule unbound on those structures, which acts as a false barrier to its landing, so its kinetics means little for bulky precursors.", "network": "The steps were listed by rule: the loss of each ligand, the scissions of small fragments, chosen transfers of H and of ligands, and the ways to volatile products. A step outside that list may be faster. A metal complex or silane that any of our cycles doses is taken only in the pose in which it lands, even where a step makes it on the face. Some have a form that is lower by 0.2 to about 2 eV, so such a step can be far too slow. A larger ligand breaks down only by the one or two routes that a rough search with the learned potential PET-MAD found easiest, and takes H in one order. That choice matters: for one Ru precursor, adding other cycles' carbon fragments cut the growth 7 to 600 times, and the precursor's own deposition thousands of times. The co-reactant by itself runs on all this cycle's steps, which depend on the precursor's ligands, so its own deposit, and whether growth counts as self-limited, can differ greatly between cycles on one face.", "rates": "Harmonic transition-state theory, on the adsorbates' own modes less a saddle's lowest, with those under 50 cm⁻¹ raised to that, and ideal gases with their full entropy. There's no tunnelling, and equivalent paths count once. Diffusion and a molecule's landing in its adsorbed state are assumed to have no barrier. An atom joins or leaves a solid, with no barrier, as a bare adatom. On a flat face a lone one usually lies well above the solid, so the last ligand may leave more easily at a real step or island. A metal atom can also do so with one of the face's O, as at a kink, and in a further run with one halogen. Either can give etching, which may or may not be real. Where DFT's layers of a compound film's own elements, or of Al or Zn, gather into islands, atoms also pass straight between those and the solids, which can speed etching as well as growth, though a step's values are a lone adatom's. Other atoms first have to leave theirs.", "simulation": "Our own mean-field rate equations, with 15 sites a nm² and nothing fitted to measurements, ran from the clean face for up to 100 cycles. Residues can go on building up for thousands, so even a growth that isn't marked as still changing may later fall, or stop. By-products never return, one with a metal, Si or B but no C or H leaves no faster than its vapour pressure in that functional allows (where it isn't also a reactant, and the calculated solids and 100 Pa of O2 can make it up; RPBE's is often many powers of ten above the others', and can give false etching), and the face keeps its structure. In a cycle, residues stay on top and block the face, and a solid that their chemical potentials favour is only noted. The precursor was also run by itself, on the steps that all its cycles on this face share, and once more with its metal's carbides, nitrides, oxides and phosphides free to grow and one atomic layer of the film within reach. Any carbon of its own can also become graphite, with no barrier, in a third such run, and in no other. In those three its own O, and its N except on a nitride, are crowded as its other fragments are. No other solid has a surface of its own, so the model can miss the growth of an oxide that ends a real window. The cycles ended sooner only where they repeated exactly, or were very slow to integrate. Any others are marked as still changing if their deposit varied by over 5% plus 0.005 atoms a nm² in the last 30, unless they swing. A swing's mean can depend on the time steps. The metal and each calculated compound of the film's two elements can grow, with no barrier to nucleation or to mixing, though a bare metal atom reaches a compound only through its pure solid, and one atomic layer of the earlier film can react in each cycle, or in the whole of a reactant's run by itself. Many windows rest on that depth. Bare foreign adatoms that are under 1e-20 a site name no solid, unless the face also holds islands of them, or bare carbon chains.", "crowding": "A fragment's binding weakens as in DFT's layers of it, or of one with the same two or more atoms other than H, and steeply beyond the densest, which a small cell can make too sharp for a large ligand. Any other, and NH3, is raised by the layer's spreading pressure times its van der Waals footprint, and if it's volatile by at most its binding. Any attraction in DFT's layers is left out, unless single atoms gather into islands. A gas with a calculated vapour pressure counts as volatile above 1e-4 Pa, a sharp switch that can itself start or stop the growth. Only this cycle's own layers lend their curves, so another cycle on this face may crowd the same fragment differently. A molecule that may lie on top of the layer takes almost no room, so one that evaporates slowly can pile up past a layer. A metal complex's saddle is raised as its reactants are, and any other by the mean of its two sides. There are no hydrogen bonds between unlike species, so NH3 and H2O are hindered too much. In 5678 of our rev-vdW-DF2 calculations of a fragment or a saddle in a layer of another, made after this rule was chosen, the mean rise was 0.52 eV, and 0.80 eV by this rule, whose mean error was 0.50 eV (77% of the rises' mean size). 40% of those layers were of O, CO, Cl or F, and 75% on pure metals. A full layer can jam, since a step's products need their whole size in it, which can give a false lack of growth. Growth can be very sensitive to those sizes: making one residue 7% smaller cut one cycle's a hundredfold, and giving fragments that differ only in H their own sizes, in place of one, moved some onsets by over 200 K, in several functionals alike. The model also assumes that H crowds only H, that bare metal atoms crowd only each other, that a co-reactant's own O, N, halogen, Si, B, Al or Zn species crowd only each other (but for O beside a halide or oxide precursor), and that all the rest crowd each other. In DFT's layers those groups do crowd each other. The assumption stands in for a real layer's defects and for reactions on top of it, so the groups' amounts can add up to more than a real face holds. One further run has a single group. Where a layer was calculated in two cells, and its lone fragment binds more strongly in the wider one than in the narrower, that gain is left out, as is any smaller repulsion."}, "checks_against_measurements": ["This model missed our pass mark against published processes (70% of each outcome right, and temperatures within 50 K, better than guessing their median and 75% in order). So did an earlier version, whose cases guided its changes. It ran at its own doses, on flat faces, and is fitted to no case, but wasn't built blind to any. Growth counted, self-limited or not, at any temperature that the paper tried, unless one foreign solid stayed favoured. The figures are rev-vdW-DF2's. Its new cases are too few for a pass. Of 6 processes that grew the metal, it grew it in 3, but all of those are just old cases with one more dose. In 6 that grew an oxide or a nitride, it grew no metal, but nothing else either. For 7 precursors, its temperatures of decomposition were a mean 219 K from the published ones (42% of the absolute temperature; +162 K with its sign), or 120 K (23%; +40 K) if their carbon can become graphite, against 85 K for guessing their median. Many of the published ones are only upper bounds, and one is disputed. On the old cases, which are no test of the changes, it grew the metal in 19 of the 24 that did (RPBE in 4, and rev-vdW-DF2 in 2 if every adsorbate crowds every other), and wrongly in 3 of the 11 that didn't. It was off by 78 K (16%; +58 K) in 18 lowest reported temperatures of growth, against 47 K for guessing, and by 267 K (50%; +255 K) in 8 of decomposition, or 126 K (24%; +37 K) with graphite, against 86 K. Temperatures outside 50 to 650 °C count as those ends, and without graphite 9 of the 15 precursors didn't decompose below 650 °C. Most of the processes that grew the metal burn the ligands of Ru, Rh or Ir, and none confirms the model's growth from a chloride, or of a silicide or an aluminide.", "The model also missed our pass mark on published processes for Co, Cu, Ni, Pt, W and four nitrides, with no silicide or aluminide among them. They were listed beforehand, but the model was then changed after runs on closely related cycles, and a few weren't calculated. In rev-vdW-DF2 it grew the metal in 13 of 15 that did (7 if every adsorbate crowds every other, and 4 in RPBE), though two of those were only a Cu precursor's own decomposition. The count stayed at 13 until more of nitrogen's steps were added, which made it 14, but that came after these results had been seen, so the gain is no test. It grew the metal in just 2 of 12 more that had been set aside as poorer tests. It grew a conducting nitride in 2 of 10 that did, and only from 450 °C. Of 28 that gave an oxide, another nitride or nothing, it wrongly grew the conductor in 11 (4 with that crowding), and nothing in 14. With O₂ or O₃ as the only co-reactant, all 12 processes of Co, Cu, Ni and W really gave oxides, but it gave the metal in 7. It was off by a mean 122 K (23% of the absolute temperature; +89 K with its sign) in 11 lowest reported temperatures of growth, most of all on the nitrides, against 79 K for guessing their median. In 11 temperatures of decomposition, many only bounds and none on Cu or Ni, it was off by 264 K (51%; +264 K), or 135 K (26%; +84 K) with graphite, against 66 K. Those figures count as 650 °C the 2 that didn't grow below that, and the 7 that didn't decompose (1 with graphite).", "Against the tabulated enthalpies of 26 whole reactions of 12 precursors (halides, carbonyls and RuO₄), for each molecule of precursor, the mean absolute error was 1.57 eV (47% of the mean size) in rev-vdW-DF2, 1.59 (47%) in r²SCAN+rVV10, 1.94 (57%) in optB88-vdW and 1.76 (52%) in RPBE. Every one was too far uphill in every method, so the methods' spread doesn't show this error. VASP repeated three of them in all but RPBE, and was a further 0.05 to 0.36 eV uphill (2% to 13% of the error). In rev-vdW-DF2, 93 differences between them of over 0.3 eV (5.1 on average) were 15% off, and 95% had the right sign. So rev-vdW-DF2 missed our pass mark (0.5 eV and 15%). For 3 that burn two precursors' ligands, the mean absolute error was 5.53 eV (8.9% of the mean size) in rev-vdW-DF2, 4.46 (7.1%) in r²SCAN+rVV10, 5.67 (9.1%) in optB88-vdW and 4.88 (7.8%) in RPBE. So rev-vdW-DF2 missed our pass mark (the same).", "Against 15 barriers of small molecules on Ru, Rh, Ir and NiAl, derived from measurements (three are those of functionals that match molecular beams, one of them RPBE), the mean absolute error was 0.41 eV (46% of the mean size) in rev-vdW-DF2, 0.50 (55%) in r²SCAN+rVV10, 0.35 (39%) in optB88-vdW and 0.16 (18%) in RPBE. On average rev-vdW-DF2 put the 7 from the gas 0.56 eV (77%) too low, the 5 splittings on the surface 0.29 eV (31%) too low and the 3 recombinations 0.28 eV (22%) too high. In rev-vdW-DF2, 29 differences between them of over 0.2 eV (0.87 on average) were 58% off, and 86% had the right sign. So rev-vdW-DF2 missed our pass mark (0.2 eV and 25%, with differences under 50% off and 85% right in sign). RPBE met it. Trends between faces are barely tested. No measured case had a halogen, a precursor or a large ligand, or was on Mo or a silicide.", "Against 9 binding energies of H, O and small molecules on Ru, Rh and Ir, derived from measurements, the mean absolute error was 0.33 eV (29% of the mean size) in rev-vdW-DF2, 0.49 (43%) in r²SCAN+rVV10, 0.33 (29%) in optB88-vdW and 0.29 (25%) in RPBE. In rev-vdW-DF2, all of them were too strong. RPBE's error is mostly that of NH₃ and two alkanes, which it binds too weakly or not at all. In rev-vdW-DF2, 7 differences between them of over 0.2 eV (0.61 on average) were 25% off, and 100% had the right sign. So rev-vdW-DF2 missed our pass mark (0.2 eV and 25%, with differences under 50% off and 85% right in sign). Trends between faces are barely tested. No measured case had a halogen, a precursor or a large ligand, or was on Mo or a compound."], "this_network": {"fragments": 70, "steps": {"with a saddle": 101, "with no saddle on their lowest proposed path": 4}, "layers": 15}, "how_steps_are_given": "Each functional's list is the reaction energy and the barrier (electronic, in eV), and log10 of the rate constant per second at 200, 300 and 400 °C. All are for the bare face, and count from reactants that lie apart, so crowding changes them. A rate is the constant times each reactant's coverage, and a landing's is for one site at its dose's pressure. The bonds and the prefactor are rev-vdW-DF2's, and the prefactor goes with the electronic barrier at 300 °C. The lists of fastest steps rank only scissions, chosen transfers and desorption, and not additions or most other reverse steps, which may be faster.", "cycle": {"simulation": "rev-vdW-DF2's at 125 °C", "outcome": "the cycles deposit an excess of the co-reactant's metal, off the film's composition, with solid AlN favoured; the co-reactant by itself, from the clean face, goes on depositing its own metal", "its last cycle's balance for each Zr atom, to two figures, without traces but with side reactions, which an endless supply of gas can make huge": "540 Al(CH3CH(CH2)CH3)3(g) + Zr(N(CH3)2)4(g) → ZrAl3(s) + 530 Al(s) + 4 Al(CH3CH(CH2)CH3)2(N(CH3)2)(g) + 0.077 CH3CH(CH3)CH3(g) + 1600 CH3C(CH2)CH3(g) + 810 H2(g)", "route": "One closed route along that cycle's net flows, for one unit of ZrAl3. Others run beside it, so its net reaction needn't be the balance.", "net": {"reaction": "7 Al(CH3CH(CH2)CH3)3(g) + Zr(N(CH3)2)4(g) → ZrAl3(s) + 4 Al(CH3CH(CH2)CH3)2(N(CH3)2)(g) + 13 CH3C(CH2)CH3(g) + 13/2 H2(g)", "electronic energy, and free energy at 200, 300 and 400 °C with each gas at 1 bar, in eV": {"rev-vdW-DF2": [7.23, -5.13, -7.34, -9.55], "r²SCAN+rVV10": [8.35, -4.01, -6.22, -8.43], "optB88-vdW": [7.78, -4.59, -6.79, -9.0], "RPBE": [4.62, -7.75, -9.95, -12.16]}, "agreement": "The functionals agree on the sign at 300 °C, where they differ by up to 3.73 eV, or 49% of its mean size."}, "doses": [{"dose": "Zr(N(CH3)2)4", "sum": "Zr(N(CH3)2)4(g) → Zr(CH3NCH2)(N(CH3)2)* + 2 N(CH3)2* + 1/2 H2(g)", "steps": [{"step": "Zr(N(CH3)2)4(g) → Zr(N(CH3)2)4*", "rev-vdW-DF2": [-2.56, 0.0, 3.7, 3.7, 3.6], "r²SCAN+rVV10": [-2.82, 0.0, 3.7, 3.7, 3.6], "optB88-vdW": [-2.67, 0.0, 3.7, 3.7, 3.6], "RPBE": [-0.17, 0.0, -6.2, -6.2, -6.2]}, {"step": "Zr(N(CH3)2)4* → Zr(N(CH3)2)3* + N(CH3)2*", "rev-vdW-DF2": [-1.14, 0.17, 11.1, 11.4, 11.6], "r²SCAN+rVV10": [-1.2, 0.13, 11.5, 11.7, 11.9], "optB88-vdW": [-1.04, 0.21, 10.6, 11.0, 11.2], "RPBE": [-1.29, 0.27, 10.0, 10.5, 10.8], "bonds_at_the_saddle": "Zr–N 3.24 Å", "log10_prefactor": 12.9}, {"step": "Zr(N(CH3)2)3* → Zr(N(CH3)2)2* + N(CH3)2*", "rev-vdW-DF2": [-0.53, 0.94, 2.6, 4.4, 5.6], "r²SCAN+rVV10": [-0.56, 1.09, 1.1, 3.1, 4.5], "optB88-vdW": [-0.48, 0.92, 2.9, 4.6, 5.8], "RPBE": [-0.57, 0.95, 2.6, 4.3, 5.5], "bonds_at_the_saddle": "Zr–N 3.39 Å", "log10_prefactor": 12.6}, {"step": "Zr(N(CH3)2)2* → Zr(CH3NCH2)(N(CH3)2)* + H*", "rev-vdW-DF2": [0.0, 0.55, 8.4, 9.2, 9.7], "r²SCAN+rVV10": [0.0, 0.59, 7.9, 8.8, 9.4], "optB88-vdW": [0.04, 0.6, 7.8, 8.7, 9.3], "RPBE": [0.16, 0.62, 7.6, 8.5, 9.1], "bonds_at_the_saddle": "C–H 1.63 Å", "log10_prefactor": 14.0}, {"step": "2 H* → H2*", "times": "1/2", "note": "Its top is the highest of several saddles.", "rev-vdW-DF2": [0.5, 1.0, 2.9, 4.7, 6.0], "r²SCAN+rVV10": [0.6, 1.1, 1.8, 3.8, 5.2], "optB88-vdW": [0.48, 1.07, 2.1, 4.1, 5.5], "RPBE": [0.38, 2.6, 4.5, 5.8], "bonds_at_the_saddle": "H–H 1.08 Å", "log10_prefactor": 13.5}, {"step": "H2* → H2(g)", "times": "1/2", "rev-vdW-DF2": [0.06, 0.06, 11.4, 11.4, 11.3], "r²SCAN+rVV10": [0.05, 0.05, 11.5, 11.4, 11.4], "optB88-vdW": [0.07, 0.07, 11.3, 11.3, 11.2], "RPBE": [-0.01, 0.0, 12.1, 11.9, 11.8], "log10_prefactor": 11.9}]}, {"dose": "Al(CH3CH(CH2)CH3)3", "sum": "7 Al(CH3CH(CH2)CH3)3(g) + Zr(CH3NCH2)(N(CH3)2)* + 2 N(CH3)2* → ZrAl3(s) + 4 Al(CH3CH(CH2)CH3)2(N(CH3)2)(g) + 13 CH3C(CH2)CH3(g) + 6 H2(g)", "steps": [{"step": "Al(CH3CH(CH2)CH3)3(g) → Al(CH3CH(CH2)CH3)* + 2 CH3CH(CH2)CH3*", "times": "7", "note": "No minimum was found for Al(CH3CH(CH2)CH3)3*, whose pieces stand for it.", "rev-vdW-DF2": [-1.81, 0.0, 4.8, 4.7, 4.7], "r²SCAN+rVV10": [-1.8, 0.0, 4.8, 4.7, 4.7], "optB88-vdW": [-1.82, 0.0, 4.8, 4.7, 4.7], "RPBE": [-0.52, 0.0, 4.8, 4.7, 4.2]}, {"step": "Al(CH3CH(CH2)CH3)* → Al* + CH3CH(CH2)CH3*", "times": "3", "rev-vdW-DF2": [0.05, 0.84, 3.9, 5.4, 6.5], "r²SCAN+rVV10": [0.07, 0.84, 3.9, 5.4, 6.5], "optB88-vdW": [0.05, 0.87, 3.5, 5.1, 6.2], "RPBE": [0.09, 0.85, 3.8, 5.3, 6.4], "bonds_at_the_saddle": "Al–C 2.17 Å", "log10_prefactor": 12.8}, {"step": "CH3CH(CH2)CH3* → CH3C(CH2)CH3* + H*", "times": "13", "rev-vdW-DF2": [0.12, 0.92, 4.3, 5.8, 6.8], "r²SCAN+rVV10": [0.18, 0.95, 4.0, 5.5, 6.6], "optB88-vdW": [0.1, 0.98, 3.6, 5.2, 6.3], "RPBE": [0.35, 1.18, 1.6, 3.5, 4.9], "bonds_at_the_saddle": "C–H 1.64 Å", "log10_prefactor": 13.8}, {"step": "Zr(CH3NCH2)(N(CH3)2)* + H* → Zr(N(CH3)2)2*", "rev-vdW-DF2": [0.0, 0.54, 7.8, 8.9, 9.7], "r²SCAN+rVV10": [0.0, 0.59, 7.3, 8.5, 9.3], "optB88-vdW": [-0.04, 0.55, 7.7, 8.8, 9.6], "RPBE": [-0.16, 0.46, 8.7, 9.6, 10.3], "bonds_at_the_saddle": "C–H 1.63 Å", "log10_prefactor": 13.7}, {"step": "Zr(N(CH3)2)2* → Zr(N(CH3)2)* + N(CH3)2*", "note": "Its lowest proposed path had no saddle. Any further barrier is the height of a pose on that path over the lowest one.", "rev-vdW-DF2": [-0.01, 2.3, 4.2, 5.6], "r²SCAN+rVV10": [0.01, 1.13, 1.2, 3.3, 4.8], "optB88-vdW": [0.0, 2.4, 4.3, 5.7], "RPBE": [-0.36, 1.06, 2.0, 4.0, 5.4], "log10_prefactor": 13.3}, {"step": "CH3C(CH2)CH3* → CH3C(CH2)CH3(g)", "times": "13", "rev-vdW-DF2": [0.89, 0.89, 8.5, 10.0, 11.1], "r²SCAN+rVV10": [0.87, 0.87, 8.6, 10.1, 11.2], "optB88-vdW": [0.96, 0.96, 7.7, 9.4, 10.6], "RPBE": [0.07, 0.07, 13.0, 13.1, 13.1], "log10_prefactor": 17.8}, {"step": "Zr(N(CH3)2)* → Zr* + N(CH3)2*", "rev-vdW-DF2": [-0.05, 0.97, 1.9, 3.6, 4.9], "r²SCAN+rVV10": [-0.09, 1.06, 0.9, 2.9, 4.2], "optB88-vdW": [-0.04, 0.96, 2.0, 3.7, 4.9], "RPBE": [0.25, 1.26, -1.2, 1.1, 2.7], "bonds_at_the_saddle": "Zr–C 3.46 Å", "log10_prefactor": 12.2}, {"step": "Al(CH3CH(CH2)CH3)* + N(CH3)2* → Al(CH3CH(CH2)CH3)(N(CH3)2)*", "times": "4", "rev-vdW-DF2": [0.02, 0.76, 5.2, 6.6, 7.6], "r²SCAN+rVV10": [0.03, 0.82, 4.5, 6.0, 7.1], "optB88-vdW": [-0.03, 0.72, 5.7, 7.0, 7.9], "RPBE": [0.19, 0.79, 4.9, 6.3, 7.3], "bonds_at_the_saddle": "Al–N 3.11 Å", "log10_prefactor": 13.3}, {"step": "Al(CH3CH(CH2)CH3)(N(CH3)2)* + CH3CH(CH2)CH3* → Al(CH3CH(CH2)CH3)2(N(CH3)2)*", "times": "4", "note": "Its lowest proposed path had no saddle. Any further barrier is the height of a pose on that path over the lowest one.", "rev-vdW-DF2": [0.42, 0.54, 5.9, 7.0, 7.8], "r²SCAN+rVV10": [0.4, 0.47, 6.6, 7.6, 8.4], "optB88-vdW": [0.35, 0.53, 6.0, 7.1, 7.9], "RPBE": [0.57, 0.82, 2.9, 4.5, 5.7], "log10_prefactor": 11.8}, {"step": "Al(CH3CH(CH2)CH3)2(N(CH3)2)* → Al(CH3CH(CH2)CH3)2(N(CH3)2)(g)", "times": "4", "rev-vdW-DF2": [2.04, 2.04, -1.6, 2.1, 4.6], "r²SCAN+rVV10": [2.14, 2.14, -2.6, 1.2, 3.9], "optB88-vdW": [2.13, 2.13, -2.6, 1.2, 3.9], "RPBE": [0.38, 0.38, 13.0, 13.1, 13.1], "log10_prefactor": 20.0}, {"step": "2 H* → H2*", "times": "6", "values": "as above"}, {"step": "H2* → H2(g)", "times": "6", "values": "as above"}, {"step": "Zr* → Zr(s)", "reaction_energy_eV": {"rev-vdW-DF2": -0.55, "r²SCAN+rVV10": -0.43, "optB88-vdW": -0.56, "RPBE": -0.34}}, {"step": "1/3 Zr(s) + Al* → 1/3 ZrAl3(s)", "times": "3", "reaction_energy_eV": {"rev-vdW-DF2": -0.68, "r²SCAN+rVV10": -0.76, "optB88-vdW": -0.66, "RPBE": -0.64}}]}]}, "competing_reactions": {"fastest_steps_of_each_reactant_and_ligand": {"Zr(N(CH3)2)4*": [{"step": "Zr(N(CH3)2)4* → Zr(N(CH3)2)3* + N(CH3)2*", "values": "as above"}, {"step": "Zr(N(CH3)2)4* → Zr(CH3NCH2)(N(CH3)2)3* + H*", "rev-vdW-DF2": [-0.27, 0.78, 6.2, 7.4, 8.2], "r²SCAN+rVV10": [-0.31, 0.86, 5.3, 6.7, 7.6], "optB88-vdW": [-0.25, 0.83, 5.7, 7.0, 7.9], "RPBE": [-0.15, 0.92, 4.7, 6.2, 7.2], "bonds_at_the_saddle": "C–H 1.61 Å", "log10_prefactor": 14.3}, {"step": "Zr(N(CH3)2)4* + H* → Zr(N(CH3)2)3* + HN(CH3)2*", "rev-vdW-DF2": [-0.47, 1.24, 0.7, 2.9, 4.5], "r²SCAN+rVV10": [-0.53, 1.3, 0.1, 2.4, 4.1], "optB88-vdW": [-0.34, 1.36, -0.6, 1.9, 3.6], "RPBE": [-0.83, 1.3, 0.0, 2.4, 4.0], "bonds_at_the_saddle": "Zr–N 4.00 Å, N–H 1.51 Å", "log10_prefactor": 13.8}, {"step": "Zr(N(CH3)2)4* → Zr(N(CH3)2)4(g)", "rev-vdW-DF2": [2.56, 2.56, -2.6, 1.9, 5.0], "r²SCAN+rVV10": [2.82, 2.82, -5.3, -0.3, 3.2], "optB88-vdW": [2.67, 2.67, -3.8, 0.9, 4.2], "RPBE": [0.17, 0.17, 13.0, 13.1, 13.1], "log10_prefactor": 24.5}], "N(CH3)2*": [{"step": "N(CH3)2* → CH3NCH2* + H*", "rev-vdW-DF2": [0.98, 1.55, -1.7, 1.0, 2.8], "r²SCAN+rVV10": [1.07, 1.67, -3.0, -0.1, 1.9], "optB88-vdW": [0.95, 1.49, -1.1, 1.4, 3.3], "RPBE": [1.18, 1.46, -0.7, 1.8, 3.5], "bonds_at_the_saddle": "C–H 2.05 Å", "log10_prefactor": 14.6}, {"step": "N(CH3)2* → CH3N* + CH3*", "rev-vdW-DF2": [-0.1, 2.13, -7.3, -3.5, -0.8], "r²SCAN+rVV10": [-0.07, 2.31, -9.1, -5.0, -2.1], "optB88-vdW": [-0.21, 2.08, -6.7, -3.0, -0.4], "RPBE": [-0.07, 2.15, -7.4, -3.6, -0.9], "bonds_at_the_saddle": "N–C 2.25 Å", "log10_prefactor": 15.3}], "CH3CH(CH2)CH3*": [{"step": "CH3CH(CH2)CH3* → CH3C(CH2)CH3* + H*", "values": "as above"}]}, "the_precursor_alone": {"about": "One dose and purge of the precursor on the clean face at 400 °C, in rev-vdW-DF2's simulation.", "gases_given_off_less_taken_up_per_nm2": {"CH3NCH2(g)": 830, "H2(g)": 430, "Zr(N(CH3)2)4(g)": -210, "C2H2(g)": 6.2, "HCN(g)": 0.65, "C2H4(g)": 0.25, "HN(CH3)2(g)": 0.11}, "left_on_each_nm2": {"N*": 7.1, "Zr*": 1.2, "C*": 0.89, "C2*": 0.54}, "one_of_its_routes": "Zr(N(CH3)2)4(g) → Zr(s) + 4 CH3NCH2(g) + 2 H2(g)", "steps": [{"step": "Zr(N(CH3)2)4(g) → Zr(N(CH3)2)4*", "values": "as above"}, {"step": "Zr(N(CH3)2)4* → Zr(N(CH3)2)3* + N(CH3)2*", "values": "as above"}, {"step": "Zr(N(CH3)2)3* → Zr(N(CH3)2)2* + N(CH3)2*", "values": "as above"}, {"step": "Zr(N(CH3)2)2* → Zr(CH3NCH2)(N(CH3)2)* + H*", "values": "as above"}, {"step": "Zr(CH3NCH2)(N(CH3)2)* → Zr(N(CH3)2)* + CH3NCH2*", "rev-vdW-DF2": [0.96, 1.47, -1.5, 1.3, 3.2], "r²SCAN+rVV10": [1.08, 1.62, -3.0, 0.0, 2.1], "optB88-vdW": [0.91, 1.38, -0.5, 2.1, 3.9], "RPBE": [0.66, 1.01, 3.5, 5.4, 6.7], "bonds_at_the_saddle": "Zr–N 3.49 Å", "log10_prefactor": 14.2}, {"step": "Zr(N(CH3)2)* → Zr* + N(CH3)2*", "values": "as above"}, {"step": "N(CH3)2* → CH3NCH2* + H*", "times": "3", "values": "as above"}, {"step": "CH3NCH2* → CH3NCH2(g)", "times": "4", "rev-vdW-DF2": [1.59, 1.59, 1.7, 4.6, 6.5], "r²SCAN+rVV10": [1.68, 1.68, 0.8, 3.8, 5.9], "optB88-vdW": [1.64, 1.64, 1.2, 4.1, 6.2], "RPBE": [0.67, 0.67, 11.6, 12.7, 13.1], "log10_prefactor": 18.6}, {"step": "2 H* → H2*", "times": "2", "values": "as above"}, {"step": "H2* → H2(g)", "times": "2", "values": "as above"}, {"step": "Zr* → Zr(s)", "values": "as above"}]}, "by_thermodynamics": {"about": "Each reactant's most favourable overall reaction by itself or with the film, whatever its rate, among the calculated solids and this network's gases, by rev-vdW-DF2's free energy at 300 °C.", "Zr(N(CH3)2)4": {"reaction": "40/13 ZrAl3(s) + Zr(N(CH3)2)4(g) → 17/13 Al4C3(s) + 4 AlN(s) + 53/13 ZrC(s) + 12 H2(g)", "electronic energy, and free energy at 200, 300 and 400 °C with each gas at 1 bar, in eV": {"rev-vdW-DF2": [-10.34, -18.18, -19.25, -20.35], "r²SCAN+rVV10": [-10.88, -18.72, -19.79, -20.89], "optB88-vdW": [-12.06, -19.9, -20.97, -22.07], "RPBE": [-5.48, -13.32, -14.39, -15.49]}, "agreement": "The functionals agree on the sign at 300 °C, where they differ by up to 6.58 eV, or 35% of its mean size."}, "Al(CH3CH(CH2)CH3)3": {"reaction": "45/13 ZrAl3(s) + Al(CH3CH(CH2)CH3)3(g) → 37/13 Al4C3(s) + 45/13 ZrC(s) + 27/2 H2(g)", "electronic energy, and free energy at 200, 300 and 400 °C with each gas at 1 bar, in eV": {"rev-vdW-DF2": [0.77, -8.76, -10.1, -11.49], "r²SCAN+rVV10": [0.85, -8.68, -10.02, -11.41], "optB88-vdW": [-0.81, -10.34, -11.68, -13.07], "RPBE": [4.98, -4.55, -5.89, -7.28]}, "agreement": "The functionals agree on the sign at 300 °C, where they differ by up to 5.79 eV, or 61% of its mean size."}}, "decomposition_in_the_gas": {"method": "Single points in Gaussian bases in our DFT code, on PBE0-D3(BJ) structures, for the single steps that a search with the learned potential OrbMol-v2 found likeliest. Saddles have transition-state theory's rates, and bonds that break without one a ceiling, from rejoining at every collision. The rates are for 10 Pa of the vapour in 100 Pa of N2, and are forward ones alone, so less is lost where the products rejoin. Surfaces, chains and routes of several steps aren't counted, and can be far faster. Against 5 measured rates of silanes' and aluminium alkyls' eliminations at high pressure, the rates were off by a mean factor of 18.1 in ωB97M-V, 19.8 in PBE0-D3(BJ) and 86.0 in r²SCAN-D4. As free-energy barriers, in ωB97M-V, 8 differences between them of over 0.2 eV (0.68 on average) were 29% off, and 100% had the right sign. So ωB97M-V missed our pass mark (tenfold, with differences under 50% off and 85% right in sign). No transition metal's rate was checked, nor the slowing at low pressure. These rates aren't in the simulation.", "Zr(N(CH3)2)4": {"fastest_at_400_°C": "Zr(N(CH3)2)4 → Zr(CH3NCH2)(N(CH3)2)2 + HN(CH3)2", "log10 of the calculated channels' forward rate per second at 200, 300 and 400 °C": {"ωB97M-V": [-5.9, -2.2, 0.6], "PBE0-D3(BJ)": [-6.7, -2.3, 0.8], "r²SCAN-D4": [-6.7, -2.6, 0.5], "ωB97M(2)": [-6.3, -2.5, 0.5]}}, "Al(CH3CH(CH2)CH3)3": {"fastest_at_400_°C": "Al(CH3CH(CH2)CH3)3 → AlH(CH3CH(CH2)CH3)2 + CH3C(CH2)CH3", "doubts": ["Some of these results are doubtful; see the notes after them."], "log10 of the calculated channels' forward rate per second at 200, 300 and 400 °C": {"ωB97M-V": [1.4, 3.6, 5.1], "PBE0-D3(BJ)": [2.2, 4.3, 5.7], "r²SCAN-D4": [3.6, 5.4, 6.4], "ωB97M(2)": [1.1, 3.3, 4.9], "CCSD(T)": [1.1, 3.3, 4.9]}, "notes_on_the_results": {"doubts": ["This molecule is one of the check's. At 140 °C and high pressure, ωB97M-V's rate for single molecules is 280 times too fast."]}}}}, "simulated_growth": {"about": "Simulated every 25 °C. Growth is the metal's atoms a nm² in the last cycle, and counts from 0.15. It's unlimited, as in chemical vapour deposition, if it's over 30 or if a dose of the precursor by itself still deposits over a quarter as much after 200 to 1,900 s of it, on the shared steps, which lack any traps or routes that this cycle's add. That deposit may then still be changing, by tenfold or more. What one reactant deposits otherwise is named at about that share, and etching is a net loss of the metal. Such rates assume an endless supply of gas. Self-limited growth needn't be saturated, since the cycle may clear the residues that stop a reactant by itself. A window is where growth is self-limited, the metal's share of the deposit is within 9 at.% of the film's, the precursor doesn't go on depositing with its residues, and no foreign solid is named. One is named only if it's favoured at the end of every dose (in unlimited growth, of the precursor's), among the elements and the incomplete set of compounds, nearly all binary, that were calculated. The face also has to hold over one atom a nm² of each of its foreign elements, even if only in whole ligands, so a solid may be favoured within a window too. Of several, the one that gains most for each of its atoms is named, though another may be more stable. Where the cycles swing, and no solid passes that test in all of them, one that passes it in over half of them is named. All four functionals put every checked deposition from a halide, a carbonyl or RuO4 too far uphill, by about half of its enthalpy's mean size, so a lack of growth, or etching, may be false even where they agree.", "doubt": "Any metal from the precursor by itself grows at this compound face's rates, though it would soon cover the face, so such growth may be false. The precursor's carbon has no sink in the model's main runs, so any that stays shuts the face, and limits the growth by assumption. A lack of deposition by the precursor alone, or a window's upper end, is therefore no sign that it's stable. In the other limit, if its carbon can also become graphite with no barrier, which may be too easy, the precursor alone first goes on depositing at 225 °C in rev-vdW-DF2. Only bare C atoms and chains become graphite, so any other fragments can jam the face, and delay that by over 100 K. Near or below the simulated amounts of N*, DFT's layers rebuild the face or react, so their saturation is unsure, and a real face may go on reacting.", "rev-vdW-DF2": {"°C": [100, 150, 200, 250, 300, 350, 400], "Zr in a cycle": [0.031, 1.6, 1.7, 0.91, 0.68, 2.1, 12], "Al in a cycle": [5.2, 2800, 71000, 80000, 23000, 75000, 310000], "Zr from the precursor alone, with no sink for its carbon": [0, 0, 0.046, 0.068, 1.1, 6.4, 23], "the same if its residues can form solids": [0, 0, 0.059, 0.17, 17, 170, 550], "Zr from the precursor alone, if its residues can form solids, and its carbon graphite, with no barrier": [0, 0, 0.09, 0.83, 21, 200, 1200], "atoms from Al(CH3CH(CH2)CH3)3 alone, in one dose after a long exposure of the clean face": [280, 6300, 72000, 530000, 2800000, 7500000, 7200000], "still_changing_in_the_last_cycle": "125, 250 to 275 and 325 to 350 °C", "C left in broken ligands by its first dose": [1.9, 1.9, 1.7, 5.1, 5.5, 5.5, 2.0], "at_75_°C_where_the_cycles_give_no_growth": {"left_on_each_nm2": {"Al*": 9.3, "Zr(CH3NCH2)(N(CH3)2)*": 2.1, "Al(CH3CH(CH2)CH3)*": 1.9, "Al(CH3CH(CH2)CH3)(N(CH3)2)*": 0.76}, "most_limiting_step": "The face is still slowly filling with C, of which the doses remove less than they bring."}}, "r²SCAN+rVV10": {"°C": [100, 150, 200, 250, 300, 350, 400], "Zr in a cycle": [0, 0.89, 1.6, 1.8, 0.89, 0.64, 100], "Al in a cycle": [0, 900, 17000, 170000, 87000, 13000, 4400000], "Zr from the precursor alone, with no sink for its carbon": [0, 0, 0, 0.072, 0.12, 0.074, 1.6], "the same if its residues can form solids": [0, 0, 0, 0.09, 0.32, 3.9, 130], "Zr from the precursor alone, if its residues can form solids, and its carbon graphite, with no barrier": [0, 0, 0, 0.1, 0.25, 15, 130], "atoms from Al(CH3CH(CH2)CH3)3 alone, in one dose after a long exposure of the clean face": [55, 1500, 21000, 180000, 1100000, 4700000, 7200000], "still_changing_in_the_last_cycle": "300 to 325 °C", "C left in broken ligands by its first dose": [0.18, 2.0, 2.5, 2.1, 5.2, 5.7, 5.5], "at_100_°C_where_the_cycles_give_no_growth": {"left_on_each_nm2": {"Al*": 4.1, "Zr(CH3NCH2)(N(CH3)2)*": 2.1, "Al(CH3CH(CH2)CH3)(N(CH3)2)*": 1.3, "Al(CH3CH(CH2)CH3)*": 0.99}, "most_limiting_step": "The face is still slowly filling with C, of which the doses remove less than they bring."}}, "optB88-vdW": {"°C": [100, 150, 200, 250, 300, 350, 400], "Zr in a cycle": [0.84, 1.4, 1.2, 1.3, 9.1, 0.64, 5.4], "Al in a cycle": [24, 1000, 7100, 11000, 60000, 4800, 48000], "Zr from the precursor alone, with no sink for its carbon": [0, 0, 0.039, 0.44, 7.5, 1.2, 5.5], "the same if its residues can form solids": [0, 0, 0.058, 0.72, 120, 520, 1200], "Zr from the precursor alone, if its residues can form solids, and its carbon graphite, with no barrier": [0, 0, 0.077, 6.7, 130, 750, 2900], "atoms from Al(CH3CH(CH2)CH3)3 alone, in one dose after a long exposure of the clean face": [42, 1100, 15000, 120000, 720000, 3200000, 7200000], "still_changing_in_the_last_cycle": "275 to 350 and 400 °C", "C left in broken ligands by its first dose": [1.5, 1.5, 2.8, 5.1, 5.0, 5.5, 2.4], "at_75_°C_where_the_cycles_give_no_growth": {"left_on_each_nm2": {"Al*": 13, "H*": 3.4, "Zr(CH3NCH2)(N(CH3)2)*": 1.7, "Al(CH3CH(CH2)CH3)(N(CH3)2)*": 1.6}, "most_limiting_step": "Zr(N(CH3)2)2* → Zr(N(CH3)2)* + N(CH3)2*, in the dose and purge of Al(CH3CH(CH2)CH3)3. Made ten times faster both ways, it raises the growth a few cycles later from 0.085 to 0.17, the most of 11 tried that pile up no residue. Over the last 20 of 200 more cycles the mean growth is 0.17 with that haste, and 0.085 without."}}, "RPBE": {"°C": [100, 150, 200, 250, 300, 350, 400], "Zr in a cycle": [0, 0, 0, 0, 0, 0, 0], "Al in a cycle": [0, 0.21, 2.8, 23, 140, 600, 2200], "Zr from the precursor alone, with no sink for its carbon": [0, 0, 0, 0, 0, 0, 0], "Zr from the precursor alone, if its residues can form solids, and its carbon graphite, with no barrier": [0, 0, 0, 0, 0, 0, 0], "atoms from Al(CH3CH(CH2)CH3)3 alone, in one dose after a long exposure of the clean face": [0, 0.21, 2.8, 23, 140, 600, 2200], "C left in broken ligands by its first dose": [0, 0, 0, 0, 0, 0, 0], "at_175_°C_where_the_cycles_give_no_growth": {"left_on_each_nm2": {"Al*": 12}, "most_limiting_step": "Zr(N(CH3)2)4* → Zr(N(CH3)2)3* + N(CH3)2*, in the dose and purge of Zr(N(CH3)2)4. Its barrier on the bare face is 0.27 eV. Made ten times faster both ways, it raises the growth a few cycles later from 1.5e-08 to 1.4e-07, the most of 17 tried that pile up no residue. Over the last 20 of 200 more cycles the mean growth is 1.5e-07 with that haste, and 1.5e-08 without."}}, "rev-vdW-DF2, if every adsorbate crowds every other": {"50 °C": "no growth of ZrAl3, with solid ZrN favoured; the co-reactant by itself, from the clean face, goes on depositing its own metal", "75 °C": "no growth of ZrAl3, with solid AlN favoured; the co-reactant by itself, from the clean face, goes on depositing its own metal", "100 °C": "growth, off the film's composition, with solid AlN favoured; the co-reactant by itself, from the clean face, goes on depositing its own metal", "125 to 200 °C": "the cycles deposit an excess of the co-reactant's metal, off the film's composition, with solid Al4C3 favoured; the co-reactant by itself, from the clean face, goes on depositing its own metal", "225 °C": "the cycles deposit an excess of the co-reactant's metal, off the film's composition, with solid AlN favoured; the co-reactant by itself, from the clean face, goes on depositing its own metal", "250 to 275 °C": "unlimited growth, off the film's composition, with solid AlN favoured; the co-reactant by itself, from the clean face, goes on depositing its own metal", "300 to 375 °C": "unlimited growth, off the film's composition, with solid AlN favoured; the co-reactant by itself, from the clean face, goes on depositing its own metal; the precursor by itself deposits more if its residues can form ZrC", "400 °C": "unlimited growth, off the film's composition, with solid ZrN favoured; the co-reactant by itself, from the clean face, goes on depositing its own metal; the precursor by itself deposits more if its residues can form ZrC", "425 °C": "unlimited growth, off the film's composition, with solid ZrN favoured; the co-reactant by itself, from the clean face, goes on depositing its own metal; the precursor by itself deposits more if its residues can form ZrN", "450 °C": "unlimited growth, off the film's composition, with solid C favoured; the co-reactant by itself, from the clean face, goes on depositing its own metal; the precursor by itself deposits more if its residues can form ZrN", "475 °C": "unlimited growth, off the film's composition, with solid ZrN favoured; a dose converts or removes nearly all of the main solid within reach, so the amounts may depend on that assumed depth; the co-reactant by itself, from the clean face, goes on depositing its own metal; the precursor by itself deposits more if its residues can form ZrN", "500 to 525 °C": "unlimited growth, off the film's composition, with solid ZrN favoured; the co-reactant by itself, from the clean face, goes on depositing its own metal; the precursor by itself deposits more if its residues can form ZrC", "550 to 625 °C": "unlimited growth, off the film's composition, with solid ZrN favoured; the co-reactant by itself, from the clean face, goes on depositing its own metal; the precursor by itself deposits more if its residues can form Zr3N4", "650 °C": "unlimited growth, off the film's composition, with solid ZrC favoured; the co-reactant by itself, from the clean face, goes on depositing its own metal; the precursor by itself deposits more if its residues can form Zr3N4"}}, "one_simulated_cycle": {"about": "Cycle 100 of rev-vdW-DF2's simulation at 125 °C, on each nm². Only the largest amounts are given.", "doses": [{"dose": "Zr(N(CH3)2)4", "gases_given_off_less_taken_up": {"Zr(N(CH3)2)4(g)": -1.2, "H2(g)": 0.65}, "left_after_its_purge": {"Al*": 9.4, "Al(N(CH3)2)*": 3.3, "Zr(CH3NCH2)(N(CH3)2)*": 1.6, "N(CH3)2*": 0.53, "H*": 0.11}, "change_in_solids": {"Al(s)": -3.2}}, {"dose": "Al(CH3CH(CH2)CH3)3", "gases_given_off_less_taken_up": {"CH3C(CH2)CH3(g)": 1800, "H2(g)": 900, "Al(CH3CH(CH2)CH3)3(g)": -600, "Al(CH3CH(CH2)CH3)2(N(CH3)2)(g)": 4.5, "Zr(N(CH3)2)4(g)": 0.11, "CH3CH(CH3)CH3(g)": 0.086}, "left_after_its_purge": {"Al*": 9.4, "N(CH3)2*": 1.4, "Zr(CH3NCH2)(N(CH3)2)*": 0.33, "H*": 0.18}, "change_in_solids": {"Al(s)": 600, "ZrAl3(s)": 1.1}}], "atoms_still_piling_up_in_each_cycle": {"H": 0.22, "C": 0.077, "N": 0.039, "Zr": 0.014}}, "simulated_window_up_to_400_°C": {"rev-vdW-DF2": "none", "r²SCAN+rVV10": "none", "optB88-vdW": "none", "RPBE": "none", "agreement": "No functional has one.", "rev-vdW-DF2, if every adsorbate crowds every other": "none"}}